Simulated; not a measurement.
{"formula": "C19H17NaO19Zn3", "space_group": "P1", "property": "orbital make-up of the electronic states", "method": {"name": "r²SCAN+rVV10, with Löwdin's projections of the states", "program": "our DFT code", "known_error": "In our tests on 61 crystals, our DFT code and VASP agreed within 0.05 eV on a centre and 1 point on a share nine times in ten, but another choice of orbitals often changes a share by 10 to 60% of itself, and typically moves a centre by 0.1 eV, or by 0.3 for an early metal's d and 0.7 for a metal's p."}, "notes": ["Our DFT code projects the states on free atoms' orbitals, made orthogonal by Löwdin's method, and our own script averages over energy, so counts and shares are approximate.", "A shell's centre is the mean energy of the middle 80% of its filled states, over all its element's atoms, and its marks are the means around their 10% and 90% points. Its count includes its share of the bonds, so a formally empty shell has one too.", "What a shell has below the lowest energy that is counted, as in the 2s bands of N, O and F, is left out, so its count can be short.", "In our tests against measurement (in arXiv:1505.05245 and arXiv:2007.11150), r²SCAN put the d states of Zn and Cd 1.6 to 3.2 eV too high.", "Energies are from the valence-band top, and states are counted down to −12 eV, or −17 for Zn 3d. A shell may have gaps between its marks, so its centre is a mean and needn't be a level. Weight in a distant band can pull a mark far out, and the centre too.", "The shares of the highest filled and the lowest empty state are means over any states that are degenerate with them. Those within 0.3 eV can differ, since a flatter band nearby can outweigh that state.", "The rest of the states lies in shells that aren't named, such as most elements' outer s, or in no orbital, as between the atoms. Most metals' empty p shells aren't projected on, so their neighbours' counts and shares take in part of that weight.", "The remaining notes are on the crystal's structure and ground state.", "The gap in r²SCAN+rVV10 is typically 20 to 30% too narrow, by our tests."], "structure": {"cell": {"a": 7.628, "b": 9.357, "c": 9.714, "alpha": 61.25, "beta": 70.83, "gamma": 79.39}, "sites": [["Na", "1a", -0.0013, -0.0005, 0.0017], ["Zn", "1a", 0.2435, 0.3096, 0.8542], ["Zn", "1a", 0.4752, 0.5108, 0.4943], ["Zn", "1a", 0.7289, 0.7114, 0.1339], ["H", "1a", 0.0384, 0.6478, 0.1925], ["H", "1a", 0.0797, 0.6605, 0.0126], ["H", "1a", 0.1432, 0.4992, 0.4191], ["H", "1a", 0.1686, 0.781, 0.4266], ["H", "1a", 0.2392, 0.885, 0.7882], ["H", "1a", 0.2873, 0.2662, 0.3008], ["H", "1a", 0.3587, 0.5321, 0.0046], ["H", "1a", 0.3456, 0.7843, 0.2094], ["H", "1a", 0.3991, 0.6228, 0.1881], ["H", "1a", 0.5399, 0.6048, -0.0192], ["H", "1a", 0.6134, 0.2864, 0.9163], ["H", "1a", 0.6912, 0.7455, 0.6782], ["H", "1a", 0.7147, 0.1432, 0.2042], ["H", "1a", 0.7905, 0.2269, 0.5778], ["H", "1a", 0.9048, 0.3366, 1.0098], ["H", "1a", 0.9316, 0.52, 0.4793], ["H", "1a", 0.9102, 0.3383, 0.8423], ["C", "1a", 0.1972, 0.8673, 0.4602], ["C", "1a", 0.2051, 0.6372, 0.7298], ["C", "1a", 0.2047, 0.8143, 0.6189], ["C", "1a", 0.23, 0.0288, 0.3451], ["C", "1a", 0.2401, 0.0785, 0.1718], ["C", "1a", 0.2304, 0.9261, 0.6657], ["C", "1a", 0.2537, 0.0901, 0.5526], ["C", "1a", 0.2589, 0.1407, 0.3912], ["C", "1a", 0.2804, 0.2084, 0.6047], ["C", "1a", 0.6497, 0.3477, 0.7816], ["C", "1a", 0.6676, 0.8198, 0.3793], ["C", "1a", 0.7038, 0.9323, 0.4346], ["C", "1a", 0.7093, 0.8741, 0.5949], ["C", "1a", 0.7255, 0.0975, 0.3269], ["C", "1a", 0.7426, 0.9801, 0.6459], ["C", "1a", 0.7515, 0.2047, 0.3794], ["C", "1a", 0.7623, 0.3817, 0.266], ["C", "1a", 0.7549, 0.9207, 0.8156], ["C", "1a", 0.7638, 0.1454, 0.5378], ["O", "1a", 0.0168, 0.7143, 0.0825], ["O", "1a", 0.0384, 0.5682, 0.3853], ["O", "1a", 0.1961, 0.5827, 0.8772], ["O", "1a", 0.2216, 0.9732, 0.1328], ["O", "1a", 0.2217, 0.5404, 0.6664], ["O", "1a", 0.2442, 0.1616, 0.7561], ["O", "1a", 0.2686, 0.2283, 0.073], ["O", "1a", 0.3367, 0.3488, 0.4934], ["O", "1a", 0.4216, 0.6818, 0.2426], ["O", "1a", 0.4398, 0.533, 0.0632], ["O", "1a", 0.5218, 0.3534, 0.7212], ["O", "1a", 0.588, 0.6897, 0.4881], ["O", "1a", 0.7137, 0.4828, 0.3287], ["O", "1a", 0.7038, 0.7739, 0.9184], ["O", "1a", 0.7185, 0.8639, 0.2267], ["O", "1a", 0.806, 0.4045, 0.7012], ["O", "1a", 0.8157, 0.4337, 0.1158], ["O", "1a", 0.8126, 0.0111, 0.8507], ["O", "1a", 0.9606, 0.2807, 0.9394]], "relaxed_in": "r²SCAN+rVV10", "starting_structure": "a measured one from the Crystallography Open Database"}, "values": {"filled_shells": {"Zn 3d": {"electrons_per_atom": 10.0, "centre_eV": -3.96, "lower_mark_eV": -5.5, "upper_mark_eV": -2.2}, "H 1s": {"electrons_per_atom": 0.5, "centre_eV": -6.01, "lower_mark_eV": -9.1, "upper_mark_eV": -2.6}, "C 2p": {"electrons_per_atom": 2.5, "centre_eV": -4.68, "lower_mark_eV": -9.4, "upper_mark_eV": -0.6}, "O 2p": {"electrons_per_atom": 4.9, "centre_eV": -3.27, "lower_mark_eV": -7.4, "upper_mark_eV": -0.5}}, "shares_within_0.3_eV_of_the_valence_band_top_percent": {"O 2p": 69, "C 2p": 23, "Zn 3d": 6, "the rest": 2}, "shares_within_0.3_eV_of_the_conduction_band_bottom_percent": {"C 2p": 78, "O 2p": 17, "the rest": 4}, "shares_of_the_highest_filled_state_percent": {"O 2p": 69, "C 2p": 16, "Zn 3d": 13, "the rest": 2}, "shares_of_the_lowest_empty_state_percent": {"C 2p": 77, "O 2p": 17, "H 1s": 1, "the rest": 5}}, "ground_state": {"method": "r²SCAN+rVV10", "program": "our DFT code", "energy_above_hull_meV_per_atom": 118, "magnetic_order": "none"}, "run_times": {"this_property": ["Our DFT code, r²SCAN+rVV10 single point with density of states (59 atoms, 36 k-points, 392-point k-mesh for the density of states): 6.8 min on 16 vCPUs (AMD EPYC)."]}}